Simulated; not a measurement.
{"material": "Fm-3m TiN(100) on Pm-3m FeNi₃(100)", "family": "joints between two conductors", "design": {"substrate": "FeNi3", "film": "TiN", "fit": 1}, "method": "One abrupt interface between two stoichiometric slabs in vacuum, at 0 K, with the film strained to the substrate. Indices are on the axes of each space group's standard setting. Each crystal was relaxed beforehand in r²SCAN+rVV10 in VASP. The learned potential PET-MAD ranked its faces and endings, and with D3 chose the arrangement, and but for magnetic metals and some other magnets set the film's thinning and inner displacements and each slab's far face, which DFT holds as they are. r²SCAN+rVV10 in our DFT code (PAW, 480 eV, dipole correction) relaxed up to 6 Å on each side of the interface, and the same atoms of each slab alone, for up to three pairs of endings. The values are those of the pair with the highest work of separation less the cost of its two cuts, which is the potential's less what the bare slabs gain in DFT.", "check_against_measurements": {"summary": "The works were compared with published values for 30 pairs. The 6 pairs of solid elements, whose values rest on estimated surface energies, were 0.27 J/m² off (root mean square), but the 24 of a metal on a carbide, nitride or boride, mostly measured as liquid drops and then raised by 28% (the median by which the solid metals' calculated surface energies exceed their liquids' measured surface tensions), were 1.3 J/m² too high on average, and their differences hardly beat predicting none (1.15 against 1.26 J/m²). The work functions of 41 faces, nearly all of elements, were 0.31 eV off, and 0.11 eV too low on average. Works between other compounds, and the distance, are unchecked. About a fifth of the library was added after this comparison: most of its magnets, ordered alloys and semimetals, every crystal of over 24 atoms, and those with Pr, Nd or a noble gas.", "properties": {"work of separation": {"bar": "missed, with an error in a change of 1.18 J/m², against a bar of 0.45 and 1.44 for predicting no change", "least_change_taken_as_resolved": "1.45 J/m²"}, "contact potential": {"bar": "missed, with an error in a change of 0.41 eV, against a bar of 0.30 and 0.82 for predicting no change", "least_change_taken_as_resolved": "0.45 eV"}}}, "warnings": ["Nothing tests how far the two crystals would react in time, or whether this interface could be grown. Other faces, endings or oxygen contents can give very different values."], "substrate": {"formula": "FeNi3", "space_group": "Pm-3m", "lattice_lengths_A": [3.505, 3.505, 3.505], "face": "(100)", "cells_in_the_ending": 1, "outer_planes_before_relaxing": "Ni₂, FeNi at 1.8 Å", "on_the_relaxed_bare_face": "each element's outermost atom lies at a depth of 0.0 Å for Ni and 1.6 Å for Fe", "bare_work_function_eV": 4.78}, "film": {"formula": "TiN", "space_group": "Fm-3m", "lattice_lengths_A": [4.233, 4.233, 4.233], "face": "(100)", "cells_in_the_ending": 1, "outer_planes_before_relaxing": "TiN, TiN at 2.1 Å", "on_the_relaxed_bare_face": "each element's outermost atom lies at a depth of 0.0 Å for N and 0.1 Å for Ti", "note": "The lattice lengths are the unstrained crystal's, and the bare levels the strained film's.", "bare_work_function_eV": 2.98}, "fit": "5 cells of TiN(100) on 4 of FeNi₃(100), with [031] along [010], in 49.1 Å² and 124 atoms; the film is strained by +4.7% and +4.7% in the plane and −1.8% along its normal", "values": {"work_of_separation_J_per_m2": 2.81, "shortest_distance_across_A": 1.96, "contact_potential_eV": -1.81}, "standard_errors": {}, "definitions": {"work_of_separation_J_per_m2": "The energy to part the interface into two relaxed slabs, with the film still strained.", "shortest_distance_across_A": "The shortest distance between an atom of the substrate and one of the film.", "contact_potential_eV": "The film's work function less the substrate's, on the bare faces that join."}, "search": ["the learned potential PET-MAD, with D3's dispersion, relaxed 32 placings of 2 pairs of endings, and has a work of separation of 2.69 J/m² for this one", "FeNi₃ ends, before relaxing and in one cell of its face, in Ni₂, FeNi at 1.8 Å", "TiN ends, before relaxing and in one cell of its face, in TiN, TiN at 2.1 Å", "the potential has no spin, and was given Cr in place of Fe", "in the search, ferromagnetic FeNi₃ kept its bulk's structure throughout"], "other_endings": ["in the same DFT with FeNi₃ ending in FeNi, Ni₂ at 1.8 Å, which ranks 0.29 J/m² behind: contact potential −1.86 eV and work of separation 2.57 J/m², with a bare work function of 4.84 eV for FeNi₃ and N–Ni nearest across (its joined cell's furthest atom, of Ni, moved 0.37 Å)"], "bonding": "shortest distance across 1.96 Å (N–Ni, the film's atom first); contacts within 1.17 times their covalent radii and 0.7 Å of both atoms' shortest: N–Ni 8.1 per nm² at 1.96–1.97 Å, Ti–Ni 16.3 per nm² at 2.42–2.64 Å", "structure": {"cell_A": [[7.009, 0.0, 0.0], [0.0, 7.009, 0.0], [0.0, 0.0, 38.4]], "symbols": "Fe Ni Ni Ni Fe Ni Ni Ni Fe Ni Ni Ni Fe Ni Ni Ni Fe Ni Ni Ni Fe Ni Ni Ni Fe Ni Ni Ni Fe Ni Ni Ni Fe Ni Ni Ni Fe Ni Ni Ni Fe Ni Ni Ni Fe Ni Ni Ni Fe Ni Ni Ni Fe Ni Ni Ni Fe Ni Ni Ni Fe Ni Ni Ni Ti N Ti N Ti N Ti N Ti N Ti N Ti N Ti N Ti N Ti N Ti N Ti N Ti N Ti N Ti N Ti N Ti N Ti N Ti N Ti N Ti N Ti N Ti N Ti N Ti N Ti N Ti N Ti N Ti N Ti N", "substrate_atoms": 64, "positions_from_the_learned_potential_A": [[0.0, 0.0, 6.86], [1.75, 1.75, 6.86], [0.0, 1.75, 8.61], [1.75, 0.0, 8.61], [0.0, 0.0, 10.36], [1.75, 1.75, 10.36], [0.0, 1.75, 12.12], [1.75, 0.0, 12.12], [0.0, 0.0, 13.87], [1.75, 1.75, 13.87], [0.0, 1.75, 15.62], [1.75, 0.0, 15.62], [0.0, 0.0, 17.37], [1.75, 1.75, 17.37], [0.0, 1.75, 19.12], [1.75, 0.0, 19.12], [0.0, 3.5, 6.86], [1.75, 5.26, 6.86], [0.0, 5.26, 8.61], [1.75, 3.5, 8.61], [0.0, 3.5, 10.36], [1.75, 5.26, 10.36], [0.0, 5.26, 12.12], [1.75, 3.5, 12.12], [0.0, 3.5, 13.87], [1.75, 5.26, 13.87], [0.0, 5.26, 15.62], [1.75, 3.5, 15.62], [0.0, 3.5, 17.37], [1.75, 5.26, 17.37], [0.0, 5.26, 19.12], [1.75, 3.5, 19.12], [3.5, 0.0, 6.86], [5.26, 1.75, 6.86], [3.5, 1.75, 8.61], [5.26, 0.0, 8.61], [3.5, 0.0, 10.36], [5.26, 1.75, 10.36], [3.5, 1.75, 12.12], [5.26, 0.0, 12.12], [3.5, 0.0, 13.87], [5.26, 1.75, 13.87], [3.5, 1.75, 15.62], [5.26, 0.0, 15.62], [3.5, 0.0, 17.37], [5.26, 1.75, 17.37], [3.5, 1.75, 19.12], [5.26, 0.0, 19.12], [3.5, 3.5, 6.86], [5.26, 5.26, 6.86], [3.5, 5.26, 8.61], [5.26, 3.5, 8.61], [3.5, 3.5, 10.36], [5.26, 5.26, 10.36], [3.5, 5.26, 12.12], [5.26, 3.5, 12.12], [3.5, 3.5, 13.87], [5.26, 5.26, 13.87], [3.5, 5.26, 15.62], [5.26, 3.5, 15.62], [3.5, 3.5, 17.37], [5.26, 5.26, 17.37], [3.5, 5.26, 19.12], [5.26, 3.5, 19.12], [2.82, 1.41, 31.4], [3.53, 3.52, 31.54], [3.52, 3.51, 29.44], [2.82, 1.41, 29.46], [2.82, 1.41, 27.38], [3.52, 3.51, 27.37], [3.52, 3.51, 25.31], [2.82, 1.41, 25.3], [2.87, 1.39, 23.24], [3.52, 3.51, 23.24], [3.52, 3.51, 21.2], [2.93, 1.45, 21.13], [4.23, 5.61, 31.4], [4.93, 0.71, 31.54], [4.92, 0.71, 29.44], [4.22, 5.62, 29.46], [4.22, 5.62, 27.38], [4.93, 0.71, 27.37], [4.91, 0.71, 25.3], [4.22, 5.62, 25.3], [4.17, 5.63, 23.24], [4.94, 0.73, 23.22], [5.0, 0.97, 21.18], [4.11, 5.58, 21.13], [0.02, 0.01, 31.4], [0.72, 2.11, 31.54], [0.72, 2.11, 29.44], [0.02, 0.01, 29.46], [0.02, 0.01, 27.38], [0.72, 2.11, 27.37], [0.73, 2.11, 25.31], [0.02, 0.01, 25.3], [0.01, 0.01, 23.21], [0.74, 2.1, 23.22], [0.98, 2.04, 21.18], [0.02, 0.01, 21.21], [1.42, 4.21, 31.4], [2.12, 6.32, 31.54], [2.12, 6.32, 29.44], [1.42, 4.21, 29.46], [1.42, 4.22, 27.38], [2.12, 6.32, 27.37], [2.13, 6.32, 25.3], [1.42, 4.21, 25.3], [1.4, 4.16, 23.24], [2.11, 6.3, 23.22], [2.05, 6.06, 21.18], [1.46, 4.1, 21.13], [5.63, 2.81, 31.4], [6.33, 4.92, 31.54], [6.33, 4.91, 29.44], [5.63, 2.81, 29.46], [5.62, 2.81, 27.38], [6.33, 4.92, 27.37], [6.32, 4.91, 25.31], [5.63, 2.82, 25.3], [5.64, 2.86, 23.24], [6.3, 4.93, 23.22], [6.07, 4.98, 21.18], [5.58, 2.92, 21.13]], "relaxed_positions_A": [[0.0, 0.0, 6.86], [1.75, 1.75, 6.86], [0.0, 1.75, 8.61], [1.75, 0.0, 8.61], [0.0, 0.0, 10.36], [1.75, 1.75, 10.36], [0.0, 1.75, 12.12], [1.75, 0.0, 12.12], [0.0, 0.0, 13.87], [1.75, 1.75, 13.87], [-0.01, 1.77, 15.61], [1.77, 0.01, 15.61], [0.0, 0.0, 17.27], [1.78, 1.82, 17.35], [0.02, 1.72, 18.94], [1.72, -0.02, 18.93], [0.0, 3.5, 6.86], [1.75, 5.26, 6.86], [0.0, 5.26, 8.61], [1.75, 3.5, 8.61], [0.0, 3.5, 10.36], [1.75, 5.26, 10.36], [0.0, 5.26, 12.12], [1.75, 3.5, 12.12], [0.0, 3.5, 13.87], [1.75, 5.26, 13.87], [0.01, 5.24, 15.61], [1.77, 3.51, 15.61], [0.0, 3.5, 17.37], [1.82, 5.23, 17.35], [-0.01, 5.29, 18.93], [1.68, 3.65, 19.28], [3.5, 0.0, 6.86], [5.26, 1.75, 6.86], [3.5, 1.75, 8.61], [5.26, 0.0, 8.61], [3.5, 0.0, 10.36], [5.26, 1.75, 10.36], [3.5, 1.75, 12.12], [5.26, 0.0, 12.12], [3.5, 0.0, 13.87], [5.26, 1.75, 13.87], [3.5, 1.76, 15.61], [5.24, -0.01, 15.61], [3.51, 0.0, 17.37], [5.19, 1.78, 17.35], [3.36, 1.68, 19.28], [5.29, 0.02, 18.93], [3.5, 3.5, 6.86], [5.26, 5.26, 6.86], [3.5, 5.26, 8.61], [5.26, 3.5, 8.61], [3.5, 3.5, 10.36], [5.26, 5.26, 10.36], [3.5, 5.26, 12.12], [5.26, 3.5, 12.12], [3.5, 3.5, 13.87], [5.26, 5.26, 13.87], [3.51, 5.25, 15.61], [5.25, 3.5, 15.61], [3.51, 3.51, 17.52], [5.23, 5.19, 17.35], [3.65, 5.33, 19.28], [5.34, 3.36, 19.28], [2.82, 1.41, 31.41], [3.52, 3.51, 31.56], [3.52, 3.51, 29.46], [2.82, 1.41, 29.48], [2.82, 1.41, 27.4], [3.52, 3.51, 27.38], [3.52, 3.51, 25.32], [2.82, 1.41, 25.32], [2.85, 1.39, 23.24], [3.52, 3.51, 23.24], [3.52, 3.51, 21.23], [2.89, 1.44, 21.17], [4.22, 5.61, 31.41], [4.93, 0.71, 31.56], [4.92, 0.71, 29.46], [4.22, 5.61, 29.48], [4.22, 5.62, 27.4], [4.92, 0.71, 27.38], [4.92, 0.73, 25.31], [4.22, 5.62, 25.32], [4.19, 5.64, 23.24], [4.93, 0.72, 23.22], [4.99, 0.86, 21.19], [4.15, 5.58, 21.17], [0.02, 0.01, 31.41], [0.72, 2.11, 31.56], [0.72, 2.11, 29.46], [0.02, 0.01, 29.48], [0.01, 0.01, 27.4], [0.72, 2.11, 27.38], [0.74, 2.11, 25.31], [0.02, 0.01, 25.33], [0.01, 0.01, 23.25], [0.73, 2.1, 23.22], [0.86, 2.04, 21.19], [0.02, 0.01, 21.21], [1.42, 4.21, 31.41], [2.12, 6.32, 31.56], [2.12, 6.31, 29.46], [1.42, 4.21, 29.48], [1.41, 4.21, 27.4], [2.12, 6.32, 27.38], [2.12, 6.29, 25.31], [1.41, 4.21, 25.32], [1.39, 4.18, 23.24], [2.11, 6.3, 23.22], [2.05, 6.17, 21.19], [1.45, 4.14, 21.17], [5.62, 2.81, 31.41], [6.33, 4.92, 31.56], [6.32, 4.91, 29.46], [5.62, 2.81, 29.48], [5.62, 2.81, 27.4], [6.33, 4.92, 27.38], [6.3, 4.91, 25.31], [5.62, 2.82, 25.32], [5.64, 2.84, 23.24], [6.31, 4.92, 23.22], [6.17, 4.98, 21.19], [5.59, 2.88, 21.17]], "largest_force_eV_per_A": 0.045}, "run_times": ["structure search with the learned potential PET-MAD and D3 (124 atoms): 163 s on 16 vCPUs (Intel Xeon).", "r²SCAN+rVV10 relaxation of a slab in our DFT code, 5 runs (60 to 124 atoms): 17 to 597 s each on 16 vCPUs (AMD EPYC, Intel Xeon).", "r²SCAN+rVV10 single point of a slab in our DFT code, 2 runs (124 atoms): 799 to 1,116 s each on 60 vCPUs (AMD EPYC).", "r²SCAN+rVV10 single point of a slab in our DFT code, 3 runs (60 to 64 atoms): 53 to 175 s each on 16 vCPUs (AMD EPYC, Intel Xeon)."]}